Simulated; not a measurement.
{"film": "amorphous In–Ga–Zn oxide (In:Ga:Zn = 5:1:6)", "defect": "one added H", "method": "Plane-wave PAW DFT in VASP 6.6.1, with the potentials In_d, Ga_d_GW, Zn, O and H, at 450 eV, in a periodic amorphous cell of about 72 metal atoms, made self-consistent at the one k-point (¼, ¼, ¼). Each run begins with a rough one in PBEsol, which in a charged cell gives a BRMIX warning, as it starts from neutral atoms. Every run is a single point at a structure that r²SCAN relaxed in our DFT code, in a cell that a learned potential had quenched. A defect's structure is a minimum from a search about one site. It needn't be the lowest there, nor its charge the stable one. The cell has one defect for about 100 O, and a uniform background cancels any charge. Its O are matched to the perfect film's by the least movement, which also names any vacant site, and a distance from the defect is from the nearest of that site and its H. r²SCAN and LAK are meta-GGAs, and HSE06 is a screened hybrid. A hyperfine coupling, as ESR or ENDOR sees it, is between the cell's one unpaired electron and a nucleus, with the atoms at rest, scalar relativity and no spin–orbit coupling. It has an isotropic (Fermi contact) part and a dipolar one, and its principal values include both. The core's polarisation is included for O, and left out for the metals. The nuclear g-factors are 5.586 for ¹H, −0.758 for ¹⁷O, 1.231 for ¹¹⁵In, 1.344 for ⁶⁹Ga and 0.350 for ⁶⁷Zn, from PySCF's table. An atom's spin is that within its own sphere, so the atoms' spins add up to less than one, and H's small sphere holds only about 37% of a neutral H atom's. The spread is the share of the atoms over which the spin lies, by the participation ratio of their spins' sizes. The pattern's standard deviation is that in field of all the ESR lines together, resolved splittings included, from the couplings of all the cell's In, Ga and H, taken as those isotopes, over all directions, at a g of 2 and in a much greater field. It isn't one line's width, and where one nucleus gives most of it, ESR may see separate lines. In, Ga and Zn count as bonded to O within 2.65, 2.35 and 2.5 Å, and to H within 2.45, 2.2 and 2.25, and H to O within 1.3.", "film's_making": "The film is modelled by 7 cubic, periodic and stoichiometric cells of 162 atoms, with no surface and no hydrogen of their own. A learned potential cooled each from a melt, at 10 K/ps from 1,900 to 700 K, at no pressure. 1 more of this film's cells was dropped for beginning to crystallise. r²SCAN relaxed the cells to zero pressure, though a cube keeps a shear stress of about 1 GPa, and aged them: it put a vacancy (neutral, and +2) or a proton at each O, or a hydride beside each metal atom, relaxed, undid that and relaxed again, and kept any form that was over 0.04 eV lower with no O–O or metal–metal bond. A wider search can still find lower ones. A sputtered or ALD film isn't made so, and its structure may differ.", "known_errors": "Such a form is almost never the stable one, and many sites have none. In eight small radicals in r²SCAN, each element's largest principal values were on average within 3% of those of PySCF with all electrons. In another, whose spin lies in a p orbital of O, r²SCAN's isotropic part there was 50% too large, and HSE06's 4%. At a Zn with spin in its d shell, the core's term that is left out can exceed the isotropic coupling. In six defects' cells in r²SCAN, four k-points moved the largest isotropic coupling by at most 3%, though in three the gap closed, so a larger cell, which wasn't tried, might not hold the electron so. LAK's and HSE06's values are at r²SCAN's structure, and would differ at their own. No second code has repeated a film.", "lab_check": "Against the largest principal values at ten nuclei, of interstitial Zn in ZnSe, H in CaF₂, muonium in MgO and the radicals ZnH, GaO and InO, HSE06's median miss was 5%, with eight within 30%, which passes our bars of 15% and three quarters. r²SCAN's was 5%, and LAK's 6%. But the only Ga and In among them, in GaO and InO, were 46 and 68% too small in HSE06, 30 and 44% in r²SCAN, and 10 and 12% in LAK. We found no measured coupling of a vacancy, or in a film.", "series": "Hyperfine couplings: added H atoms in amorphous In–Ga–Zn oxide (In:Ga:Zn = 5:1:6)", "cell": {"name": "cell 4, site 100", "atoms_with_no_defect": "In30 Ga6 Zn36 O90", "side_Å": 12.75, "film's_density_g/cm³": 6.14}, "charge": "0", "hydrogen_is": "H on metal", "about_this_form": ["This form is a minimum in r²SCAN, but not in HSE06. Relaxing it in HSE06 in our DFT code led to another structure, with a move of 1.5 Å and a formation energy about 2.7 eV lower, whose highest electron lies in the conduction band. All values here, HSE06's included, are at r²SCAN's structure."], "electrons": "one fewer than O²⁻, OH⁻, H⁻ and H₂ need, as with a neutral H atom or a hole on O", "energy_over_the_mean_of_the_two_neighbouring_charges'_forms_(at_−1,_the_one_that_was_searched_as_H⁻_on_metal)_in_HSE06_in_dft,_which_is_positive_if_this_form_is_never_the_stable_one_eV": 1.99, "spin's_spread": {"r²SCAN": 0.032, "LAK": 0.031, "HSE06": 0.028}, "atom_with_the_most_spin_in_its_sphere": {"r²SCAN": "O 153", "LAK": "O 153", "HSE06": "H 162"}, "nuclei,_which_are_any_H_and_the_atoms_with_the_most_spin_or_contact_density": [{"nucleus": "¹H of atom 162", "neighbours_(and_how_many_O_each_metal_has)": "Zn at 1.74 Å (4 O); nearest O at 2.26 and 2.46 Å", "spin_in_s,_p_and_d": {"r²SCAN": "0.210 0.000 0.000", "LAK": "0.209 0.000 0.000", "HSE06": "0.231 0.000 0.000"}, "isotropic_coupling_MHz": {"HSE06": 875}, "principal_values_MHz": {"HSE06": [872, 875, 879]}}, {"nucleus": "¹⁷O of atom 153", "neighbours_(and_how_many_O_each_metal_has)": "Zn at 1.97 Å (4 O), In at 2.15 Å (6 O), In at 2.17 Å (6 O); H at 2.26 Å", "from_the_defect_Å": 2.26, "in_the_perfect_film": "Zn at 1.93 Å (4 O), In at 2.12 Å (6 O), In at 2.13 Å (6 O)", "moved_from_there_Å": 0.2, "spin_in_s,_p_and_d": {"r²SCAN": "0.007 0.205 0.000", "LAK": "0.007 0.220 0.000", "HSE06": "0.007 0.216 0.000"}, "isotropic_coupling_MHz": {"HSE06": -45}, "principal_values_MHz": {"HSE06": [-3, -5, -126]}}, {"nucleus": "¹⁷O of atom 130", "neighbours_(and_how_many_O_each_metal_has)": "Zn at 1.98 Å (4 O), Zn at 1.99 Å (5 O), Zn at 2.04 Å (4 O), In at 2.20 Å (5 O)", "from_the_defect_Å": 2.46, "in_the_perfect_film": "Zn at 1.96 Å (4 O), Zn at 1.99 Å (5 O), Zn at 2.07 Å (4 O), In at 2.18 Å (5 O)", "moved_from_there_Å": 0.08, "spin_in_s,_p_and_d": {"r²SCAN": "0.005 0.109 0.000", "LAK": "0.005 0.114 0.000", "HSE06": "0.005 0.099 0.000"}, "isotropic_coupling_MHz": {"HSE06": -36.2}, "principal_values_MHz": {"HSE06": [-17.3, -17.6, -73.8]}}, {"nucleus": "⁶⁷Zn of atom 46", "neighbours": "O at 1.96, 1.97, 1.98 and 2.11 Å; H at 1.74 Å; nearest metal Zn at 2.90 Å", "from_the_defect_Å": 1.74, "in_the_perfect_film": "O at 1.93, 1.94, 1.96 and 2.04 Å; nearest metal Zn at 2.92 Å", "moved_from_there_Å": 0.25, "spin_in_s,_p_and_d": {"r²SCAN": "-0.018 -0.006 0.084", "LAK": "-0.019 -0.010 0.089", "HSE06": "-0.018 -0.003 0.071"}, "isotropic_coupling_MHz": {"HSE06": -81}, "principal_values_MHz": {"HSE06": [-71, -74, -96]}}, {"nucleus": "⁶⁷Zn of atom 70", "neighbours": "O at 1.94, 1.94, 2.02 and 2.04 Å; nearest metal Zn at 3.04 Å", "from_the_defect_Å": 4.36, "in_the_perfect_film": "O at 1.94, 1.95, 2.02 and 2.07 Å; nearest metal Zn at 3.05 Å", "moved_from_there_Å": 0.04, "spin_in_s,_p_and_d": {"r²SCAN": "-0.001 0.002 0.006", "LAK": "-0.001 0.002 0.006", "HSE06": "0.000 0.002 0.003"}, "isotropic_coupling_MHz": {"HSE06": -2.5}, "principal_values_MHz": {"HSE06": [-1.0, -2.8, -3.6]}}, {"nucleus": "¹¹⁵In of atom 5", "neighbours": "O at 2.08, 2.13, 2.15, 2.15, 2.26 and 2.37 Å; nearest metal Zn at 3.03 Å", "from_the_defect_Å": 3.13, "in_the_perfect_film": "O at 2.08, 2.12, 2.13, 2.15, 2.26 and 2.46 Å; nearest metal Zn at 3.02 Å", "moved_from_there_Å": 0.11, "spin_in_s,_p_and_d": {"r²SCAN": "-0.002 -0.002 0.000", "LAK": "-0.002 -0.003 0.000", "HSE06": "-0.002 -0.002 0.000"}, "isotropic_coupling_MHz": {"HSE06": -44.6}, "principal_values_MHz": {"HSE06": [-43.6, -44.0, -46.3]}}, {"nucleus": "¹¹⁵In of atom 11", "neighbours": "O at 2.12, 2.17, 2.18, 2.18, 2.24 and 2.24 Å; nearest metal Zn at 2.88 Å", "from_the_defect_Å": 3.36, "in_the_perfect_film": "O at 2.13, 2.13, 2.19, 2.19, 2.25 and 2.26 Å; nearest metal Zn at 2.89 Å", "moved_from_there_Å": 0.02, "spin_in_s,_p_and_d": {"r²SCAN": "-0.002 -0.002 0.000", "LAK": "-0.002 -0.002 0.000", "HSE06": "-0.002 -0.002 0.000"}, "isotropic_coupling_MHz": {"HSE06": -45.0}, "principal_values_MHz": {"HSE06": [-43.6, -44.6, -46.9]}}, {"nucleus": "¹¹⁵In of atom 28", "neighbours": "O at 2.04, 2.10, 2.13, 2.15 and 2.28 Å; nearest metal Zn at 2.91 Å", "from_the_defect_Å": 2.52, "in_the_perfect_film": "O at 2.03, 2.10, 2.13, 2.15 and 2.21 Å; nearest metal Zn at 2.94 Å", "moved_from_there_Å": 0.11, "spin_in_s,_p_and_d": {"r²SCAN": "-0.003 0.002 0.005", "LAK": "-0.004 0.001 0.005", "HSE06": "-0.004 0.001 0.005"}, "isotropic_coupling_MHz": {"HSE06": -102}, "principal_values_MHz": {"HSE06": [-89, -107, -109]}}], "ESR_pattern's_standard_deviation_mT": {"whole": {"r²SCAN": 19.0, "LAK": 19.6, "HSE06": 20.1}, "without_the_nucleus_that_adds_most": {"r²SCAN": 12.3, "LAK": 13.5, "HSE06": 12.6}}, "run_times": ["r²SCAN single point with spin, and hyperfine couplings, in VASP (163 atoms): 2,224 s on 16 vCPUs (AMD EPYC).", "LAK single point with spin, and hyperfine couplings, in VASP (163 atoms): 2,123 s on 16 vCPUs (AMD EPYC).", "HSE06 single point with spin, and hyperfine couplings, in VASP (163 atoms): 4,352 s on 32 vCPUs (AMD EPYC)."]}